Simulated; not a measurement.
{"formula": "Sb2Te3", "space_group": "R-3m", "property": "the optical frequencies, with the atoms that move in each", "method": {"name": "lattice dynamics at Γ, starting from the crystal as relaxed in revPBE", "program": "our DFT code", "run_in": "revPBE", "as_run": ["Our DFT code calculated the vibrations at Γ by perturbation theory in revPBE, for the relaxed crystal."], "in_general": "The harmonic frequencies at the zone centre of the primitive cell are calculated in the ground state's own method and magnetic order, for a metal or an insulator. They leave out the longitudinal shift, anharmonicity and the rest of the zone, so they can't show that a crystal is stable. Against 15 or more crystals' measurements, r²SCAN's and HSE06's highest frequency was typically 2 or 3% off, more if soft. Our DFT code gives the force constants, or VASP the forces on displaced atoms, from which our own scripts take them. The scripts impose the crystal's symmetry and the acoustic sum rule, and find the modes."}, "notes": ["Our DFT code calculated the vibrations at Γ by perturbation theory in revPBE, for the relaxed crystal."], "caution": "Some of these results are doubtful; see the notes after them.", "structure": {"cell": {"a": 4.355, "c": 42.019}, "sites": [["Sb", "6c", 0, 0, 0.3812], ["Te", "3a", 0, 0, 0], ["Te", "6c", 0, 0, 0.245]], "relaxed_in": "revPBE", "starting_structure": "a measured one from the Crystallography Open Database"}, "values": {"lowest_optical_vibration_at_Γ_in_cm⁻¹": 43, "highest_vibration_at_Γ_without_the_longitudinal_shift_in_cm⁻¹": 165}, "notes_on_the_results": {"notes": ["Optical vibrations at Γ in cm⁻¹, each with the element that has the largest share of its kinetic energy: 43 (×2, 55% Sb), 59 (63% Te), 64 (×2, 59% Sb), 96 (×2, 98% Te), 107 (×2, 55% Te), 108 (100% Te), 155 (61% Sb), 165 (63% Sb). In a polar crystal these are the transverse frequencies.", "Each element's frequency in cm⁻¹, if one of its atoms moved in every primitive cell, all in step, with the other atoms held, as a root mean square over sites and directions: Sb 92 and Te 88. The root mean square of all the frequencies at Γ, with the three acoustic ones as zero, is 89 cm⁻¹."], "on_the_method": {"caveats": ["Its layers, chains or molecules are all but unbound in this functional, so its volume probably depends on where the relaxation stopped."]}}, "run_times": {"this_calculation": ["Our DFT code, revPBE DFPT Γ-point phonons with their ground state (5 atoms, 98 k-points): 72 s on 4 vCPUs (Intel Xeon).", "Our DFT code, revPBE DFPT Γ-point phonons with their ground state (5 atoms, 432 k-points): 5.3 min on 16 vCPUs (Intel Xeon).", "Together these used 90 vCPU-minutes."]}}